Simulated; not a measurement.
{"formula": "Cd2P3Cl", "space_group": "C2/c", "property": "refractive index and optical absorption", "method": {"name": "r²SCAN by independent particles, moved to HSE06's gap, without excitons, local fields, phonons or spin–orbit coupling", "program": "dft", "known_error": "In our tests on 54 crystals with direct gaps over 1.2 eV, it missed the refractive index measured below the gap by 3% on average, while Abbe numbers were about a quarter too high, and absorption near the edge was often only half the measured."}, "notes": ["The onsets share the error of HSE06's gap. In our tests on 150 semiconductors to which it gave 1 to 4 eV, HSE06 missed the measured gap by 0.3 eV on average, and was up to about 1 eV too narrow in ionic ones.", "Coordinates of k are in the reciprocal axes of the conventional cell.", "The remaining notes are on the crystal's structure and ground state.", "The gap in r²SCAN is typically 20 to 30% too narrow, by our tests."], "structure": {"cell": {"a": 8.027, "b": 9.055, "c": 7.6, "beta": 100.58}, "sites": [["Cd", "8f", 0.2433, 0.1514, 0.2868], ["P", "4e", 0, 0.8038, 0.25], ["P", "8f", 0.1159, 0.0463, 0.9653], ["Cl", "4e", 0, 0.3636, 0.25]], "relaxed_in": "r²SCAN", "starting_structure": "a calculated one from the Materials Project"}, "values": {"refractive_index_at_long_wavelengths": 2.73, "electronic_permittivity": 7.44, "refractive_index_at_589_nm": 3.02, "refractive_index_at_589_nm_by_polarisation": {"along a": 2.93, "along b": 2.94, "perpendicular to the ab plane": 3.19}, "birefringence_at_long_wavelengths": 0.167, "birefringence_at_589_nm": 0.266, "abbe_number": null, "onset_of_direct_absorption_at_1_per_μm_eV": 2.53, "onset_above_band_gap_eV": 0.63, "onset_of_direct_absorption_at_10_per_μm_eV": 2.99, "direct_absorption_at_589_nm_per_μm": 0, "efficiency_of_an_ideal_solar_cell_0.5_μm_thick_by_direct_absorption_percent": 9.2}, "ground_state": {"method": "r²SCAN", "program": "dft", "energy_above_hull_meV_per_atom": 2, "magnetic_order": "none"}, "notes_on_the_results": {"notes": ["Every transition is moved up by 0.44 eV, which makes the least direct gap 2.36 eV, as in HSE06. The band gap in HSE06 is 1.90 eV, and without phonons nothing is absorbed between the two.", "The transition across r²SCAN's least direct gap, at the zone-boundary point k = (0, 1, 0), is forbidden or nearly so: its Kane energy 2|p|²/m is under 0.01 eV. The first transition at that point whose mean Kane energy is 1 eV or more lies 0.25 eV higher.", "Some polarisation reaches 1 per μm at 2.46 eV, and at 2.60 eV all of them do, a spread of 0.14 eV. The first polarisation lies along b and the last at 21° from a, 90° apart.", "Up to 9 eV, the mean ε₂, smoothed, has peaks of 10 at 4.1 eV and 9.7 at 5.2 eV.", "The mean index rises by 0.3438 from 656 to 486 nm, for an Abbe number of 5.9, which doesn't count, since the crystal absorbs at or near those wavelengths.", "Sunlight (AM1.5G) offers 16.9 mA/cm² above the band gap of 1.90 eV, of which a film 500 nm thick on a mirror, with no reflection at its front, absorbs 6.3 by direct transitions. With only the radiative loss of a perfect absorber with that gap, a film's efficiency would be 9.2%. With so indirect a gap a real film also absorbs with a phonon's help, as silicon does, and could be far more efficient."]}, "run_times": {"this_property": ["HSE06 single point with band energies (12 atoms, 63 k-points, bands at 5 k-points): 34 s on 16 vCPUs (AMD EPYC).", "r²SCAN single point with independent-particle optics, 2 runs (12 atoms, 63 k-points): 11 s (1 k-point for the optics, 21 empty bands) and 4.9 min (51 empty bands) on 4 vCPUs (AMD EPYC).", "Together these used 29 vCPU-minutes."]}}